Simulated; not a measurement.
{"property": "core-level binding energies and their shifts (XPS)", "surface": "bare RuAl(110)", "species": "CoCp2 (bis(cyclopentadienyl)cobalt), after a reaction on the surface. It is split into C10H8Co (bonded to the surface's Ru) and 2 × H (bonded to the surface's Ru). Within the adsorbate 2 C–H bonds opened.", "structure_from": "r²SCAN+rVV10 in our DFT code relaxed it, after a search with a learned potential. That search was for the whole adsorbate and met this product on the way, so other products may lie lower, and the barrier to it wasn't calculated. In that functional it lies at -3.46 eV from the clean slab and the free adsorbate.", "series": ["Core levels of the products of the adsorption of compounds of Co on bare RuAl(110), changing the ligands", "Core levels of the products of the adsorption of the compounds MCp2 on bare RuAl(110), changing the central atom M", "Core levels of the products of the adsorption of CoCp2 on bare silicides and aluminides, changing the compound"], "slab": "The slab was cut from the bulk crystal, with 4 atomic layers. The lowest 2 are held at the bulk's places. Here its cell has 32 Ru, 32 Al, Co, 10 C and 10 H in all, on 1.00 nm², which makes 1.00 of the added species per nm².", "definition": "A binding energy is the energy that takes one electron out of that atom's core shell, with the other electrons relaxed and the nuclei held, as in the main line of an X-ray photoelectron spectrum (XPS). It counts from the Fermi level. For a shift from a gas, the clean face's work function is added. A shift is this line less the other, so that a positive one is a higher binding energy. Its initial-state part is the change in the depth of the shell's Kohn–Sham level without a hole, and its final-state part is the rest, which is negative where the hole is better screened. Satellites, multiplets and vibrations are left out.", "method": "Plane-wave PAW DFT in VASP 6.6.1, in r²SCAN, RPBE and PBEsol, all on that one structure, with a cutoff of 450 eV, real-space projectors, Gaussian smearing of 0.15 eV, a Γ-centred 3×3 mesh, and the Coulomb kernel cut off across the vacuum. The PAW files are Ru, Al_GW, Co, C and H. Each energy is the difference of two self-consistent total energies, with and without the hole (ΔSCF). The hole is spherical and has no spin, and the rest of the core is frozen. The runs have no spin. The electron goes to the Fermi level. Our own classical correction, for a charge and its mirror image with the calculated dipole, takes out the repulsion of the hole's periodic images. Charges are Bader's, from critic2, and count the hole's own. They're only a rough guide to a shift, since a hole makes its atom's basin swell, and the border between two atoms of one element moves easily. So a species' gain of Bader electrons overstates what the hole draws from the slab, most of all where its atom is bonded to the surface. A bond here is a distance within about 0.4 Å of the sum of two covalent radii.", "scale": "The calculation gives only differences, so each functional is made to match one measured line of each element, which no shift depends on: Co 2p3/2 at 778.06 eV from the Fermi level in CoTe₂ (as given by Shelke et al., 2025); C 1s at 290.84 eV in CH4 gas (as given by Wang and Chong, 2025); Ru 3d5/2 at 280 eV from the Fermi level in ruthenium (as given by the X-Ray Data Booklet); Al 2p3/2 at 72.7 eV from the Fermi level in aluminium (as given by Preobrajenski et al., 2021).", "known_errors": "Our lab check was on faces of metals, clean and with atoms or small molecules. r²SCAN missed 19 measured shifts of the substrate's own top atoms by 0.07 eV on average, or 20% of their mean size (RPBE by 0.06 eV and PBEsol by 0.06 eV), and by 0.1 at most, and had the right sign in 15 of the 15 of 0.2 eV or more. It missed 34 binding energies by 0.20 eV on average, or 0.05% (RPBE by 0.26 eV and PBEsol by 0.27 eV), and by 0.7 at most. In a change of those from one species or surface to another it missed by 0.29 eV, or 23% of the changes' mean size. That met our own marks. It had no case like this one, with such a species on this sort of substrate, so these values' errors may be larger. A transition metal's own line in a compound is less sure: r²SCAN missed 6 measured shifts of Ti, Cr, Fe and Co between gases by 0.45 eV on average, or 18% (HSE06 by 0.30 eV). The scale of Co, Ru and Al is set in a metallic crystal, and carries over to other materials less well. On such scales r²SCAN's binding energies of gases were off from measurements by -0.1 to +0.1 eV for Sn, -1.2 to -0.3 eV for Ti, -1.1 to -0.3 eV for Cr, +0.3 to +0.4 eV for Fe and +0.2 to +0.9 eV for Co (at most 0.3%), and no other element was tested. A distance between such a line and another element's has that error too, and shifts between like compounds should be surer. On the molecules by which we chose the PAW files, r²SCAN's shifts differed on average from those of all-electron PySCF, whose whole core relaxes, by 0.04 eV for Co (5%; 2 molecules; 0.17 eV in the final-state part alone), 0.05 eV for C (1%; 10 molecules; 0.03 eV in the final-state part alone), 0.34 eV for Ru (5%; 3 molecules; 0.07 eV in the final-state part alone) and 0.15 eV for Al (6%; 6 molecules; 0.09 eV in the final-state part alone). In tests on Al, Cu or Ru, a line moved by 0.02 eV on average and 0.07 at most with the holes twice as far apart, at the same coverage (6 holes, in PBEsol); by 0.01 eV on average and 0.02 at most with a finer k-mesh (6 holes, in PBEsol); by 0.04 eV on average and 0.14 at most with a cutoff of 600 eV and exact projectors (6 holes, in r²SCAN). At the top of a tall species the holes' distance moved one by 0.11 eV. No thicker slab of a metal was tested. No shift of a surface species from a free molecule was checked against measurements, and such a one also has the error of the face's vacuum level. The lines are for this coverage, and include the field of the species in the other cells. In three PBEsol tests outside metals, a quarter of the coverage moved a line by 0.14 to 0.37 eV, or 14 to 27% of the species' change to the vacuum level. A line also depends on its structure: bonds 0.02 Å shorter moved one molecule's Hf 4f by 0.22 eV.", "substrate": {"about": "Its own lines are of a hole in a supercell of 128 atoms of the bulk crystal, at the slab's calculated lattice. The scales' crystals have lattices of their own, so even a pure metal's line can differ a little from the one that sets its scale.", "binding_energy_eV": {"Ru 3d5/2": {"r²SCAN": 278.67, "RPBE": 278.71, "PBEsol": 278.68}, "Al 2p3/2": {"r²SCAN": 71.62, "RPBE": 71.71, "PBEsol": 71.67}}, "clean_face's_work_function_eV": {"r²SCAN": 4.75, "RPBE": 4.58, "PBEsol": 4.8}, "work_function_with_the_species_in_r²SCAN_eV": 3.19}, "lines": [{"line": "Co 2p3/2", "atom": "Co1", "which_is": "Co in C10H8Co, bonded to 10 C, and to Ru of the surface", "atoms_like_it_with_itself": 1, "bond_lengths_ang": {"C": "2.03 to 2.17", "surface Ru": [2.85]}, "height_over_the_clean_face's_outermost_heavy_atom_ang": 3.2, "binding_energy_eV": {"r²SCAN": 779.28, "RPBE": 779.29, "PBEsol": 779.29}, "shifts": [{"from": "free CoCp(CO)2's Co bonded to 7 C", "eV": {"r²SCAN": -2.45, "RPBE": -2.46, "PBEsol": -2.34}, "initial-state_part_in_r²SCAN_eV": 0.6, "final-state_part_in_r²SCAN_eV": -3.05}], "in_r²SCAN": {"bader_charge_without_and_with_the_hole_e": [0.69, 0.54], "species'_gain_of_bader_electrons_with_the_hole": 1.0, "correction_for_the_hole's_images_already_included_eV": 0.0}}, {"line": "C 1s", "atom": "C2", "which_is": "C in C10H8Co, bonded to 2 C and Co, and to 2 Ru of the surface", "atoms_like_it_with_itself": 2, "bond_lengths_ang": {"C": [1.47, 1.47], "Co": [2.17], "surface Ru": [2.09, 2.33]}, "height_over_the_clean_face's_outermost_heavy_atom_ang": 1.9, "binding_energy_eV": {"r²SCAN": 284.39, "RPBE": 284.45, "PBEsol": 284.61}, "shifts": [{"from": "free CH4's C bonded to 4 H", "eV": {"r²SCAN": -1.7, "RPBE": -1.81, "PBEsol": -1.43}, "initial-state_part_in_r²SCAN_eV": 2.74, "final-state_part_in_r²SCAN_eV": -4.44}], "in_r²SCAN": {"bader_charge_without_and_with_the_hole_e": [-0.3, -1.06], "species'_gain_of_bader_electrons_with_the_hole": 0.91, "correction_for_the_hole's_images_already_included_eV": -0.01}}, {"line": "C 1s", "atom": "C3", "which_is": "C in C10H8Co, bonded to H, 2 C and Co", "atoms_like_it_with_itself": 8, "bond_lengths_ang": {"H": [1.08], "C": [1.42, 1.47], "Co": [2.03]}, "height_over_the_clean_face's_outermost_heavy_atom_ang": 2.8, "binding_energy_eV": {"r²SCAN": 284.54, "RPBE": 284.53, "PBEsol": 284.62}, "shifts": [{"from": "free CH4's C bonded to 4 H", "eV": {"r²SCAN": -1.55, "RPBE": -1.73, "PBEsol": -1.42}, "initial-state_part_in_r²SCAN_eV": 2.48, "final-state_part_in_r²SCAN_eV": -4.03}], "in_r²SCAN": {"bader_charge_without_and_with_the_hole_e": [-0.12, -1.21], "species'_gain_of_bader_electrons_with_the_hole": 0.74, "range_of_the_like_atoms'_initial-state_shifts_from_this_one_eV": [-0.02, 0.18], "correction_for_the_hole's_images_already_included_eV": -0.01}}, {"line": "Ru 3d5/2", "atom": "Ru4", "which_is": "surface Ru bonded to 6 Al and 4 Ru, and to 2 C and Co of the species", "atoms_like_it_with_itself": 1, "bond_lengths_ang": {"Al": [2.62, 2.63, 2.63, 2.63, 2.8, 2.8], "Ru": [2.96, 2.96, 3.21, 3.21], "species C": [2.33, 2.34], "species Co": [2.85]}, "height_over_the_clean_face's_outermost_heavy_atom_ang": 0.3, "binding_energy_eV": {"r²SCAN": 279.14, "RPBE": 279.17, "PBEsol": 279.15}, "shifts": [{"from": "the substrate's own line", "eV": {"r²SCAN": 0.48, "RPBE": 0.46, "PBEsol": 0.47}, "initial-state_part_in_r²SCAN_eV": 0.54, "final-state_part_in_r²SCAN_eV": -0.06}], "in_r²SCAN": {"bader_charge_without_and_with_the_hole_e": [-1.17, -1.09], "correction_for_the_hole's_images_already_included_eV": 0.0}}, {"line": "Ru 3d5/2", "atom": "Ru5", "which_is": "surface Ru bonded to 2 H, 6 Al and 4 Ru", "atoms_like_it_with_itself": 1, "bond_lengths_ang": {"H": [1.81, 1.82], "Al": [2.58, 2.58, 2.6, 2.6, 2.64, 2.64], "Ru": [3.0, 3.0, 3.04, 3.05]}, "height_over_the_clean_face's_outermost_heavy_atom_ang": 0.1, "binding_energy_eV": {"r²SCAN": 278.85, "RPBE": 278.88, "PBEsol": 278.83}, "shifts": [{"from": "the substrate's own line", "eV": {"r²SCAN": 0.19, "RPBE": 0.17, "PBEsol": 0.15}, "initial-state_part_in_r²SCAN_eV": 0.28, "final-state_part_in_r²SCAN_eV": -0.09}], "in_r²SCAN": {"bader_charge_without_and_with_the_hole_e": [-1.53, -1.41], "correction_for_the_hole's_images_already_included_eV": 0.0}}, {"line": "Ru 3d5/2", "atom": "Ru6", "which_is": "surface Ru bonded to H, 6 Al and 4 Ru, and to C of the species", "atoms_like_it_with_itself": 2, "bond_lengths_ang": {"H": [1.82], "Al": [2.6, 2.61, 2.61, 2.62, 2.66, 2.75], "Ru": [2.96, 3.0, 3.09, 3.1], "species C": [2.09]}, "height_over_the_clean_face's_outermost_heavy_atom_ang": 0.2, "binding_energy_eV": {"r²SCAN": 279.12, "RPBE": 279.13, "PBEsol": 279.09}, "shifts": [{"from": "the substrate's own line", "eV": {"r²SCAN": 0.45, "RPBE": 0.42, "PBEsol": 0.41}, "initial-state_part_in_r²SCAN_eV": 0.47, "final-state_part_in_r²SCAN_eV": -0.02}], "in_r²SCAN": {"bader_charge_without_and_with_the_hole_e": [-1.26, -1.21], "correction_for_the_hole's_images_already_included_eV": 0.0}}], "agreement_of_the_functionals": {"shifts_whose_sign_they_agree_on": 6, "shifts_whose_sign_they_disagree_on": 0, "their_mean_span": "0.15 eV, or 13% of the shifts' mean size"}, "clean_face's_top_atoms'_binding_energies_in_r²SCAN_eV": ["Ru bonded to 6 Al and 4 Ru, 0.0 Å deep: 278.53", "Ru bonded to 8 Al and 6 Ru, 2.1 Å deep: 278.81"], "structure": {"about": "In Å, with z along the outward normal. The atoms with lines are numbered, and the rest of the species and the slab's nearest atoms follow.", "cell_ang": [[11.907, 0.0, 0.0], [-5.954, 8.42, 0.0], [0.0, 0.0, 22.0]], "atoms": ["Co1 0.00 0.00 0.00", "C2 -1.74 0.00 -1.30", "C3 1.64 1.13 -0.37", "Ru4 0.00 0.05 -2.85", "Ru5 -5.95 0.05 -3.09", "Ru6 -2.95 0.05 -3.00", "C 1.64 -1.14 -0.37", "C 1.63 -0.72 0.98", "C 1.63 0.71 0.98", "C 1.74 0.00 -1.30", "H 1.60 -2.18 -0.68", "H 1.58 -1.36 1.85", "H 1.59 1.35 1.85", "H 1.61 2.17 -0.67", "C -1.63 -1.14 -0.38", "C -1.63 -0.72 0.97", "C -1.63 0.70 0.98", "C -1.64 1.13 -0.37", "H -1.60 -2.18 -0.68", "H -1.59 -1.36 1.84", "H -1.60 1.35 1.85", "H -1.61 2.17 -0.67", "H -4.49 -0.31 -2.09", "H -7.42 -0.33 -2.08", "Ru 2.96 0.05 -3.00", "Al -7.44 2.16 -3.20", "Al -4.47 2.16 -3.20", "Al -1.47 -2.08 -3.27", "Al 1.48 -2.09 -3.27", "Al -7.44 -2.08 -3.19", "Al -4.46 -2.08 -3.19", "Al -1.47 2.18 -3.28", "Al 1.48 2.18 -3.28", "Al -7.42 0.05 -5.29", "Al -4.49 0.05 -5.29", "Al -1.49 0.05 -5.22", "Al 1.49 0.05 -5.22", "Ru -5.95 -2.06 -5.28", "Ru -5.95 2.16 -5.28", "Ru -2.98 -2.04 -5.28", "Ru -2.98 2.14 -5.29", "Ru 0.00 -2.03 -5.29", "Ru 0.00 2.13 -5.30", "Ru -2.97 -4.16 -3.20", "Ru -2.98 4.25 -3.21", "Ru 0.00 -4.16 -3.21"]}, "run_times": ["the ground state of a slab in VASP, in PBEsol and then RPBE and then r²SCAN (85 atoms): 1,207 s on 16 vCPUs (AMD EPYC).", "a core hole of a slab in VASP, in PBEsol and then RPBE and then r²SCAN, 6 runs (85 atoms): 787 to 2,122 s each on 16 vCPUs (AMD EPYC, Intel Xeon)."]}